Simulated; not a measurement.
{"formula": "Ca2SnO4", "space_group": "Imma", "property": "point defect", "of": {"defect": "interstitial H"}, "method": {"name": "HSE06 supercell at one k-point, with the atoms held where r²SCAN left them after a search in PBEsol, and corrected for its size", "program": "VASP 6.6.1, with our DFT code for the band gap and the permittivities, and pydefect 0.10.1 for the correction", "known_error": "Hydrogen's levels were 0.09 eV from measured ones on average in eight semiconductors, though in wide gaps it came out deep where a shallow state is also seen."}, "notes": ["Charges from +1 to −1 were calculated, in a supercell of 70 atoms whose images lie 9.5 Å apart. There, at one mean-value k-point, away from Γ, VASP relaxed twelve defect structures with PBEsol, and then, with r²SCAN, the best at each charge that the defect held. A relaxation stops, often at its first step in the second functional, once it is predicted to gain under 4 meV more in the first or 8 meV in the second, and that gain is counted. One that runs out of steps may have up to 50 meV left. The size correction (after Kumagai and Oba) uses a static permittivity of 8.2 to 10.6 by axis.", "VASP then ran HSE06 on four of the defect's structures and on the perfect cell, with the atoms held. Those are the states that were stable in r²SCAN or might become so, and the hybrid hasn't tested any other charge. The valence-band top is the perfect cell's highest level, moved by r²SCAN's step from its k-point to the true top, and the gap of 3.7 eV is HSE06's by our DFT code. These values leave out spin–orbit coupling, which hardly changes the ground state's gap.", "Only its likeliest places were calculated, so a lower one may have been missed. Only the nearest neighbours are listed, so longer bonds may be left out.", "The remaining notes are on the crystal's structure and ground state.", "The gap in r²SCAN is typically 20 to 30% too narrow, by our tests."], "caution": "Some of these results are doubtful; see the notes after them.", "values": {"host_band_gap_eV": 3.74, "stable_charges": null, "transition_levels": [{"charges": "+1/-1", "above_valence_band_eV": null, "below_conduction_band_eV": null}]}, "structure": {"cell": {"a": 6.474, "b": 6.645, "c": 9.523}, "sites": [["Ca", "4a", 0, 0, 0], ["Ca", "4e", 0, 0.25, 0.6114], ["Sn", "4c", 0.25, 0.25, 0.25], ["O", "8h", 0, 0.0373, 0.2486], ["O", "8i", 0.24, 0.25, 0.0364]], "relaxed_in": "r²SCAN", "starting_structure": "a guess, made by putting other elements into another crystal's structure, and relaxing or resizing it with learned potentials"}, "ground_state": {"method": "r²SCAN", "program": "our DFT code", "energy_above_hull_meV_per_atom": 77, "magnetic_order": "none"}, "notes_on_the_results": {"notes": ["As the Fermi level rises through the gap, the defect's charge seems to go from +1 to −1. (+1/−1) isn't settled: at a charge of 0, the study in r²SCAN, with self-interaction taken out, traps its electron, and the hybrid binds it less than that study does, and by under 0.6 eV if at all, on a structure from that study. Whatever that state's energy, the charges +1 and −1 cross 3.52 eV above the valence-band top and 0.22 eV below the conduction-band bottom, so the donor level is at least that deep. The charge of −1 may not be stable at all, since the state at a charge of 0 may lie lower.", "Counting from the valence-band top, the study from r²SCAN's energies, in the same gap, has (+1/−1) at 3.40 eV.", "At a charge of +1, it has 1 O at 0.98 Å. At a charge of −1, it has 4 Ca at 2.14 to 2.41 Å and 3 O at 2.31 to 2.48 Å.", "These further numbers aren't settled. A state at a charge of 0 isn't counted, since a carrier is bound less than in r²SCAN with its self-interaction taken out. If it is counted, then by HSE06's own states, at +1, 0 and −1, (+1/0) lies 0.29 eV inside the conduction band.", "HSE06 often makes so wide a gap too narrow, by a few tenths of an eV or, in the widest, by over 2 eV, so levels may lie further from one edge or both than is given, and one just inside the true gap may be missed.", "The remaining notes are on the crystal's structure and ground state.", "The crystal lies 77 meV per atom above another structure of this formula, a measured one (COD 1529022) in space group Pbam."]}, "run_times": {"this_property": ["Our DFT code, r²SCAN single point (14 atoms, 48 k-points): 10 s on 4 vCPUs (AMD EPYC).", "Our DFT code, HSE06 single point with band energies (14 atoms, 48 k-points, bands at 2 k-points): 51 s on 16 vCPUs (AMD EPYC).", "Our DFT code, r²SCAN single point with band energies (14 atoms, 5×5×5 k-mesh, bands at 4 k-points): 15 s on 4 vCPUs (AMD EPYC).", "Our DFT code, r²SCAN DFPT Γ-point phonons, permittivity and Born charges with their ground state (14 atoms, 48 k-points, further k-points of its own for the field's response): 21 s on 16 vCPUs (AMD EPYC).", "pydefect, finite-size charge corrections, 17 runs: 2 to 3 s each on 4 vCPUs (AMD EPYC), summing to 38 s.", "Its runs, timed or not, include those on the perfect crystal, and the semilocal search for the defect's structures."]}}